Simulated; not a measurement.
{"formula": "FeVO4", "space_group": "P2/c", "property": "phonon spectrum", "method": {"name": "harmonic phonons by finite displacements in r²SCAN+U", "program": "Our DFT code for the forces and phonopy 4.13 for the interpolation, with our own scripts for the force constants and sums", "known_error": "In our tests of r²SCAN, 11 of 136 crystals with a measured structure had an imaginary mode, and in 7 crystals whose lowest mode was at 20i to 73i cm⁻¹, VASP's lay within 9 cm⁻¹ of it."}, "notes": ["The force constants are from frozen waves at 8 distinct wavevectors, on a superlattice that is at least 9 Å across.", "The LO–TO splitting is from Born charges and ε∞ found by perturbation theory in our DFT code with PBEsol+U, on the crystal as relaxed in PBEsol+U, with a U of 3.5 eV on Fe and 2.4 eV on V, so the longitudinal modes and the highest frequency are less sure than the rest.", "The zone's boundary is listed only where a wave doubles the cell.", "The dispersion's lines are in the reciprocal axes of the conventional cell, and run from Γ up to the wave that doubles the primitive cell. A point with * is interpolated, which is least sure for the lowest branches, and can make a real mode imaginary. At ζ = 0 the longitudinal modes have their shift for that direction. On a superlattice under 10 Å across, a low mode with * can be off by half or more, as one was in our test of HfVGe.", "A negative frequency is an imaginary one.", "Wavevectors q are in the reciprocal axes of the conventional cell.", "The remaining notes are on the crystal's structure and ground state.", "In our tests on oxides, the gap in r²SCAN with a U missed measured ones by 0.5 eV on average, and was about as often too wide as too narrow.", "r²SCAN+U can choose the wrong magnetic order, or give one to a crystal that really has none."], "caution": "Some of these results are doubtful; see the notes after them.", "values": {"has_imaginary_modes": true, "most_imaginary_frequency_cm-1": -40, "most_imaginary_at": "q = (0, 1/2, 0)", "highest_frequency_cm-1": 851, "optical_frequencies_at_gamma_cm-1": [118, 176, 180, 185, 224, 229, 246, 249, 273, 286, 307, 325, 337, 339, 374, 385, 389, 390, 415, 440, 449, 451, 489, 492, 515, 525, 595, 623, 626, 638, 669, 747, 815], "frequencies_at_zone_boundary_cm-1": {"q = (0, 1/2, 0)": [-40, 91, 133, 141, 195, 203, 208, 211, 221, 252, 253, 273, 296, 322, 325, 328, 348, 357, 404, 410, 415, 416, 441, 442, 463, 479, 481, 527, 538, 615, 629, 660, 667, 667, 799, 821], "q = (1/2, 0, 0)": [75, 132, 133, 165, 211, 214, 215, 247, 247, 256, 258, 274, 292, 298, 299, 303, 328, 355, 382, 388, 399, 433, 435, 447, 468, 472, 502, 526, 553, 568, 604, 631, 681, 765, 790, 851], "q = (1/2, 1/2, 0)": [109, 145, 177, 177, 178, 199, 205, 239, 264, 269, 272, 277, 285, 285, 292, 292, 345, 348, 358, 401, 405, 436, 440, 441, 473, 481, 482, 520, 578, 582, 612, 639, 682, 733, 805, 809], "q = (1/2, 0, 1/2)": [125, 125, 132, 132, 185, 185, 225, 225, 250, 250, 279, 279, 288, 288, 332, 332, 358, 358, 368, 368, 423, 423, 435, 435, 470, 470, 520, 520, 537, 537, 616, 616, 740, 740, 795, 795], "q = (0, 0, 1/2)": [128, 128, 149, 149, 193, 193, 212, 212, 241, 241, 253, 253, 300, 300, 345, 345, 357, 357, 383, 383, 399, 399, 437, 437, 476, 476, 526, 526, 562, 562, 629, 629, 758, 758, 781, 781], "q = (0, 1/2, 1/2)": [133, 133, 167, 167, 199, 199, 212, 212, 255, 255, 269, 269, 283, 283, 343, 343, 369, 369, 373, 373, 415, 415, 450, 450, 472, 472, 504, 504, 555, 555, 608, 608, 735, 735, 805, 805], "q = (1/2, 1/2, 1/2)": [138, 138, 149, 149, 172, 172, 197, 197, 258, 258, 292, 292, 303, 303, 328, 328, 367, 367, 376, 376, 395, 395, 437, 437, 487, 487, 501, 501, 537, 537, 642, 642, 725, 725, 781, 781]}, "dispersion_cm-1": {"(ζ, 0, 0)": {"ζ = 0": [0, 0, 0, 118, 176, 185, 214, 224, 232, 246, 249, 286, 289, 325, 326, 337, 339, 385, 389, 390, 398, 415, 440, 451, 489, 492, 515, 515, 525, 595, 623, 638, 669, 747, 798, 815], "ζ = 1/6*": [-25, 59, 98, 130, 176, 192, 217, 225, 239, 240, 257, 284, 285, 316, 325, 331, 334, 376, 384, 392, 396, 423, 439, 452, 491, 492, 509, 511, 526, 581, 632, 645, 657, 754, 792, 827], "ζ = 1/4*": [13, 86, 137, 141, 177, 198, 219, 229, 235, 248, 261, 278, 285, 313, 316, 325, 333, 375, 377, 387, 398, 429, 437, 452, 485, 494, 497, 516, 531, 576, 626, 645, 661, 759, 790, 836], "ζ = 1/2": [75, 132, 133, 165, 211, 214, 215, 247, 247, 256, 258, 274, 292, 298, 299, 303, 328, 355, 382, 388, 399, 433, 435, 447, 468, 472, 502, 526, 553, 568, 604, 631, 681, 765, 790, 851]}, "(0, ζ, 0)": {"ζ = 0": [0, 0, 0, 118, 176, 180, 185, 224, 229, 249, 273, 276, 286, 307, 325, 337, 343, 374, 389, 390, 410, 415, 440, 449, 485, 489, 492, 515, 572, 623, 626, 638, 662, 669, 791, 815], "ζ = 1/4*": [-26, 62, 112, 117, 166, 193, 193, 214, 246, 260, 264, 270, 286, 317, 323, 335, 336, 371, 390, 401, 412, 417, 441, 446, 479, 481, 486, 521, 554, 618, 627, 654, 665, 665, 795, 818], "ζ = 1/2": [-40, 91, 133, 141, 195, 203, 208, 211, 221, 252, 253, 273, 296, 322, 325, 328, 348, 357, 404, 410, 415, 416, 441, 442, 463, 479, 481, 527, 538, 615, 629, 660, 667, 667, 799, 821]}, "(0, 0, ζ)": {"ζ = 0": [0, 0, 0, 118, 176, 180, 185, 224, 246, 249, 263, 286, 306, 325, 334, 337, 339, 376, 385, 389, 390, 415, 440, 451, 483, 489, 515, 525, 589, 595, 623, 638, 669, 747, 756, 815], "ζ = 1/4*": [72, 85, 140, 168, 173, 174, 187, 213, 233, 236, 267, 286, 292, 295, 341, 347, 360, 371, 375, 384, 398, 411, 427, 453, 478, 491, 515, 523, 574, 576, 621, 636, 712, 761, 762, 805], "ζ = 1/2": [128, 128, 149, 149, 193, 193, 212, 212, 241, 241, 253, 253, 300, 300, 345, 345, 357, 357, 383, 383, 399, 399, 437, 437, 476, 476, 526, 526, 562, 562, 629, 629, 758, 758, 781, 781]}}, "density_of_states": {"bin_width_cm-1": 50, "percent_of_modes": [0, 2, 6, 9, 10, 11, 8, 11, 9, 9, 6, 3, 6, 2, 3, 4, 3, 0], "percent_imaginary": 0.1}, "mean_frequency_cm-1": null, "zero_point_energy_meV_per_atom": null, "vibrational_entropy_J_per_K_mol_atoms": null, "isochoric_heat_capacity_J_per_K_mol_atoms": null}, "structure": {"cell": {"a": 4.504, "b": 5.512, "c": 4.796, "beta": 90.55}, "sites": [["Fe", "2e", 0, 0.1818, 0.25], ["V", "2f", 0.5, 0.6808, 0.25], ["O", "4g", 0.242, 0.124, 0.597], ["O", "4g", 0.28, 0.389, 0.0636]], "relaxed_in": "r²SCAN+U (U = 2.5 eV on Fe and 1 eV on V)", "starting_structure": "a calculated one from the Open Quantum Materials Database"}, "ground_state": {"method": "r²SCAN+U", "program": "our DFT code", "energy_above_hull_meV_per_atom": 31, "magnetic_order": "antiferromagnetic"}, "notes_on_the_results": {"notes": ["There are imaginary modes at 1 of the 8 wavevectors that were calculated. The lowest calculated mode is 40i cm⁻¹ at q = (0, 1/2, 0). It has 46% of its kinetic energy on V, 39% on Fe and 15% on O. V moves furthest. So the crystal would distort at 0 K, unless zero-point motion prevents it. Heat can make such a structure stable, which harmonic phonons can't show.", "The optical frequencies at Γ are without the shift of the longitudinal modes, which takes none above the highest.", "The sums over the modes don't count as values, since they need every mode to be real. With every imaginary mode taken as a real one of the same size, the sums over the zone give a mean frequency of 394 cm⁻¹, a zero-point energy of 73.2 meV per atom, and at 298 K an entropy of 16.2 and a heat capacity of 18.3 J/(K·mol of atoms).", "The forces are those of its calculated antiferromagnetic order at 0 K.", "The remaining notes are on the crystal's structure and ground state.", "Another structure of this formula, a measured one (COD 1525160) in space group P-1, lies 30 meV per atom below the crystal."]}, "run_times": {"this_property": ["Our DFT code, r²SCAN+U single point, 85 runs (spin-polarised): from 26 s (24 atoms, 128 k-points) to 3.1 min (48 atoms, 64 k-points) on 16 vCPUs, summing to 2.5 h.", "Our DFT code, PBEsol+U single point (24 atoms, 40 k-points, spin-polarised): 20 s on 4 vCPUs (AMD EPYC).", "Our DFT code, PBEsol+U single point (24 atoms, 180 k-points, spin-polarised): 18 s on 16 vCPUs (AMD EPYC).", "Our DFT code, PBEsol+U relaxation (24 atoms, 40 k-points, spin-polarised, 6 steps): 19 s on 16 vCPUs (AMD EPYC).", "Our DFT code, PBEsol+U single point with band energies, 3 runs (24 atoms, 180 k-points, spin-polarised): from 20 s (bands at 11 k-points) to 39 s (bands at 97 k-points) on 16 vCPUs (AMD EPYC), summing to 80 s.", "Our DFT code, PBEsol+U DFPT permittivity and Born charges with their ground state (24 atoms, 72 k-points, 256-point k-mesh for the field's response in a reduced basis, spin-polarised): 5.7 min on 16 vCPUs (AMD EPYC).", "phonopy, phonon spectrum and thermal properties from given force constants (12 atoms): 5 s on 4 vCPUs (AMD EPYC).", "phonopy, phonon density of states from given force constants (12 atoms): 3 s on 4 vCPUs (AMD EPYC).", "phonopy, phonon dispersion from given force constants (12 atoms): 2 s on 4 vCPUs (AMD EPYC).", "Together these used 42 vCPU-hours."]}}